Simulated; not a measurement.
{"reaction": "[CuEt]2 → 2 CuEt", "what": "Splitting the dimer of ethylcopper, in the gas", "ligands": {"Et": "ethyl"}, "about": "Each species is calculated as one uncharged molecule in vacuum, in its lowest form found, whatever its form in a real solid, liquid or vapour. Molecules are chosen to fill series, and some have never been made.", "series": ["Splitting the dimer of MEt, in the gas", "Splitting the dimer of CuZ, in the gas"], "method": {"program": "Our DFT code, in Gaussian basis sets, with all electrons and scalar relativity (X2C).", "structures": "Shapes, conformers and spins were searched with the learned potential OrbMol-v2. The lowest few of each spin were then relaxed in PBE0-D3(BJ), which also gave the harmonic vibrations. That used x2c-TZVPPall on C and H, and the energies' basis on other atoms.", "energies": "Single points on those structures, each with a search for lower electronic states, in x2c-TZVPPall (quadruple zeta from K on) with added diffuse functions, and with no counterpoise correction. Open shells are unrestricted, and so is a singlet where that lowers it. Each species has the spin that is lowest in ωB97M-V, which is the main method. ωB97M(2) is a double hybrid. Its second-order term can fail badly for a partly filled d shell, above all in the first row.", "CCSD(T)": "On restricted Hartree–Fock orbitals, in x2c-TZVPPall, plus MP2's change on going to x2c-QZVPPall with added diffuse functions. Hf to Hg instead have cc-pwCVTZ-PP and cc-pwCVQZ-PP, with core potentials. The valence is correlated, with any shells just under it, and the rest is frozen. It isn't extrapolated to a complete basis.", "ωB97M-V in PySCF": "A repeat in a second code, PySCF, on the same structures, in def2-TZVPPD, which has core potentials beyond Kr and otherwise no relativity.", "thermal_terms": "An ideal gas at 1 bar, of rigid rotors with PBE0-D3(BJ)'s unscaled harmonic vibrations. The entropy of modes under about 100 cm⁻¹ is damped by Grimme's formula. Only one conformer counts, so entropies and free energies of floppy molecules are rough. All the methods share these terms, and the spin–orbit shift.", "charges_and_bond_orders": "Intrinsic charges and spin populations come from our DFT code's own form of intrinsic atomic orbitals, and bond orders are Wiberg–Mayer indices in similar orbitals.", "spin_orbit_coupling": "Only degenerate radicals' first-order lowering is counted, from their PBE0 orbitals, or for a free atom from our DFT code's built-in PBE atom."}, "check_against_measurements": "This reaction counts as unchecked, as the check had too few cases like it. On 20 measured enthalpies of splitting dimers (halides of Li, Na, K, Al, Ga, In, Sn and Fe, and Al2Me6), ωB97M-V is off by a mean of 5 kJ/mol (3.1%), and passes the marks that were set beforehand.", "check_of_the_search": "Of 139 random reactions that were searched again, with 2.5 times the effort and other random starts, 0 of 263 species and 2 of 32 saddles came out over 4 kJ/mol lower. The largest fall in a barrier was 41 kJ/mol (13%). The reaction enthalpies moved by a mean of 0.1 kJ/mol (0.04%). That leaves out 1 whose repeat hadn't ended.", "doubts": ["Some of these results are doubtful; see the notes after them."], "products_less_reactants": {"enthalpy_at_298_K_kJ_per_mol": {"ωB97M-V": 110.6, "PBE0-D3(BJ)": 108.4, "r²SCAN-D4": 133.1, "ωB97M(2)": 140.0, "CCSD(T)": 149.3, "ωB97M-V in PySCF": 112.6}, "agreement": "The 6 values agree on its sign. They span 41 kJ/mol, or 37% of ωB97M-V's.", "its_parts_kJ_per_mol": {"ωB97M-V electronic energy": 109.6, "spin–orbit shift": 0.0, "PBE0-D3(BJ) zero-point energy": 1.1, "heating to 298 K": -0.1}, "PBE0-D3(BJ)_entropy_at_298_K_J_per_mol_K": 179, "ωB97M-V_Gibbs_energy_at_1_bar_kJ_per_mol": {"298 K": 57, "500 K": 20, "700 K": -17}, "D3(BJ)_dispersion's_part_of_PBE0's_value_kJ_per_mol": 15.8}, "ceilings_on_the_rate": {"method": "A rough ceiling, as no path was searched: the equilibrium constant, times the rate at which the two products would rejoin if every collision of hard spheres 5 Å across did so, and at most kT/h. A barrier to rejoining, a change of spin or the need to line up makes the real rate lower, perhaps by powers of ten. It's the forward rate alone, in the high-pressure limit, so a small molecule at a reactor's pressure can be far slower, and a surface far faster. The rates aren't checked against measurements, and an error of 10 kJ/mol changes one 8-fold at 300 °C. The methods share their entropies, whose error can be tenfold too, and isn't in the spread.", "200 °C": {"log10_of_the_rate_per_s": {"ωB97M-V": 6.7, "PBE0-D3(BJ)": 7.0, "r²SCAN-D4": 4.3, "ωB97M(2)": 3.5, "CCSD(T)": 2.5}, "spread_across_methods_in_powers_of_ten": 4.5, "in_ωB97M-V": {"set_by": "the products' parting", "ΔH_kJ_per_mol": 108, "log10_of_the_prefactor_of_exp(−ΔH/RT)_per_s": 18.6}}, "300 °C": {"log10_of_the_rate_per_s": {"ωB97M-V": 8.9, "PBE0-D3(BJ)": 9.1, "r²SCAN-D4": 6.8, "ωB97M(2)": 6.2, "CCSD(T)": 5.3}, "spread_across_methods_in_powers_of_ten": 3.7, "in_ωB97M-V": {"set_by": "the products' parting", "ΔH_kJ_per_mol": 106, "log10_of_the_prefactor_of_exp(−ΔH/RT)_per_s": 18.5}}, "400 °C": {"log10_of_the_rate_per_s": {"ωB97M-V": 10.3, "PBE0-D3(BJ)": 10.5, "r²SCAN-D4": 8.6, "ωB97M(2)": 8.1, "CCSD(T)": 7.3}, "spread_across_methods_in_powers_of_ten": 3.2, "in_ωB97M-V": {"set_by": "the products' parting", "ΔH_kJ_per_mol": 104, "log10_of_the_prefactor_of_exp(−ΔH/RT)_per_s": 18.4}}}, "species": [{"species": "[CuEt]2", "name": "ethylcopper dimer", "formula": "C4H10Cu2", "spin": "singlet", "spins_tried": ["singlet", "quintet"], "starts_relaxed": {"by the learned potential": 54, "by DFT, until clearly higher": 7}, "in_PBE0-D3(BJ)": {"bonds_to_the_centre": [{"ligand": "Et", "count": 2, "distances_Å": {"Cu–C": 1.922}, "bond_order": 0.74, "relaxed_force_constant_N_per_m": 192, "ligand's_intrinsic_charge_e": -0.47}], "distance_between_the_centres_Å": 2.418, "bond_order_between_the_centres": 0.07, "centre's_charge_e": {"intrinsic": 0.47, "Bader": 0.34}, "dipole_moment_D": 0.0, "highest_filled_level_eV": -5.24, "orbital_gap_eV": 4.75, "zero_point_energy_kJ_per_mol": 334.7, "entropy_at_298_K_J_per_mol_K": 397, "strongest_harmonic_infrared_bands_[cm⁻¹,km/mol]": [[596, 40], [1512, 83], [2812, 88], [3035, 56], [3051, 111]], "atoms_Å": "Cu 0.000 0.000 0.000; C 0.923 2.189 1.585; C 0.658 0.681 1.673; H 1.308 2.656 2.499; H 1.706 2.440 0.829; H -0.005 2.772 1.378; H -0.068 0.486 2.466; H 1.582 0.166 1.946; Cu 0.295 2.345 -0.514; C -0.627 0.155 -2.101; C -0.366 1.663 -2.186; H -1.008 -0.312 -3.016; H 0.303 -0.426 -1.891; H -1.411 -0.099 -1.347; H -1.291 2.177 -2.459; H 0.359 1.861 -2.980"}}, {"species": "CuEt", "name": "ethylcopper", "formula": "C2H5Cu", "spin": "singlet", "spins_tried": ["singlet", "triplet"], "starts_relaxed": {"by the learned potential": 22, "by DFT, until clearly higher": 11}, "in_PBE0-D3(BJ)": {"bonds_to_the_centre": [{"ligand": "Et", "count": 1, "distances_Å": {"Cu–C": 1.891}, "bond_order": 0.92, "relaxed_force_constant_N_per_m": 203, "ligand's_intrinsic_charge_e": -0.29}], "centre's_charge_e": {"intrinsic": 0.29, "Bader": 0.21}, "dipole_moment_D": 1.48, "highest_filled_level_eV": -6.01, "orbital_gap_eV": 4.31, "zero_point_energy_kJ_per_mol": 167.9, "entropy_at_298_K_J_per_mol_K": 288, "strongest_harmonic_infrared_bands_[cm⁻¹,km/mol]": [[616, 34], [1158, 108], [3011, 49], [3087, 20], [3124, 26]], "atoms_Å": "Cu 0.000 0.000 0.000; C -2.582 1.270 -0.178; C -1.889 -0.074 -0.037; H -2.347 1.943 0.648; H -2.305 1.780 -1.102; H -3.672 1.146 -0.193; H -2.133 -0.743 -0.867; H -2.174 -0.579 0.891"}}], "notes_on_the_results": {"doubts": ["ωB97M-V's reaction energy is 39 kJ/mol below CCSD(T)'s 148 (both electronic), so the main value is unsure."], "remarks": ["No ligand's usual donor atom bridges the dimer, which other contacts hold together."]}, "run_times": ["search over shapes, conformers and spins, with the learned potential OrbMol-v2, 2 runs (8 to 16 atoms): 20 to 138 s each on 4 vCPUs (AMD EPYC).", "PBE0-D3(BJ) relaxations and vibrations, in our DFT code (16 atoms): 660 s on 16 vCPUs (AMD EPYC).", "single points in four functionals, with PBE0's charges and bond orders, in our DFT code (16 atoms): 199 s on 8 vCPUs (AMD EPYC).", "PBE0-D3(BJ) relaxations and vibrations, in our DFT code (8 atoms): 341 s on 4 vCPUs (AMD EPYC).", "single points in four functionals, with PBE0's charges and bond orders, in our DFT code (8 atoms): 152 s on 4 vCPUs (AMD EPYC).", "CCSD(T) in a triple-zeta basis, and MP2 in a quadruple-zeta one, in our DFT code (16 atoms): 466 s on 16 vCPUs (AMD EPYC).", "CCSD(T) in a triple-zeta basis, and MP2 in a quadruple-zeta one, in our DFT code (8 atoms): 36 s on 8 vCPUs (AMD EPYC)."]}